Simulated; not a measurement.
{"material": "amorphous Hf₅₅Al₂₇Si₁₈ oxide", "family": "amorphous high-κ oxides", "design": {"base": "Hf", "second": "Si", "second_percent": 18, "third": "Al", "third_percent": 27, "fourth": null, "fourth_percent": 0, "nitrogen": 0}, "nominal_atomic_percent": {"Al": 9.42, "Hf": 19.2, "O": 65.1, "Si": 6.28}, "method": "One cell of this glass, which learned potentials quenched from the melt and DFT then relaxed. One cell's values scatter about the glass's. Springs kept the hot anions from pairing. So fast a quench leaves more disorder than a real glass has, and the composition may really crystallise or unmix. VASP then calculated the cells in r²SCAN+rVV10 at one k-point, without spin. A cell counts as relaxed if no force is over 0.15 eV/Å. A learned potential proposes how the ions follow a strain or a field, and directions in which it slides are pinned. That can leave one cell's modulus a fifth too high. The moduli are Voigt's averages, an upper bound. Neighbours are counted within 1.32 times the cation's usual distance to its three nearest anions, and their means are over the cations. The mean bond length averages each kind of bond's median. The formation energy is from the elements' crystals and molecules, whose runs had their own cutoff and k-meshes, with no correction. The electrons' responses are plain r²SCAN's. The spectrum is of independent electrons on a finer mesh, with the empty bands raised by HSE06's shift. Tauc's line is fitted where α is 30,000 to 200,000 per cm, and no gap is given where it ends well below the cells' lowest transitions. The index is at 633 nm, from ε∞ in a finite field, with that spectrum's dispersion.", "check_against_measurements": {"summary": "Against measurements on dense films and bulk glasses of oxides and oxynitrides, this method's mean error, and its root-mean-square error in a change, were: density 1% low and 5% (45 cases); Young's modulus 18% low and 21% (29 cases); index 1% high and 3% (34 cases); dielectric constant κ 3% low and 37% (76 cases); Tauc gap 13% low and 23% (31 cases, and 1 with no value). Over amorphous materials of all sorts, they were 1% high and 2% for 50 bond lengths, and 1% high and 13% for 53 coordination numbers. No formation energy or thermal conductivity was compared.", "properties": {"density": {"bar": "met", "least_change_taken_as_resolved": "12%"}, "Young's modulus": {"bar": "missed, with an error in a change of 21% (23% among films), against a bar of 11% and 64% for predicting no change", "least_change_taken_as_resolved": "26%"}, "refractive index": {"bar": "missed, with an error in a change of 4.1% among films, against a bar of 3.5% and 19% for predicting no change", "least_change_taken_as_resolved": "7%"}, "dielectric constant κ": {"bar": "missed, with an error in a change of 37% (45% among films), against a bar of 15% and 90% for predicting no change", "least_change_taken_as_resolved": "57%"}, "Tauc gap": {"bar": "missed, with an error in a change of 23%, against a bar of 9% and 39% for predicting no change", "least_change_taken_as_resolved": "26%"}, "mean bond length": {"bar": "missed, with an error in a change of 2.7% among films, against a bar of 2% and 22% for predicting no change", "least_change_taken_as_resolved": "4%"}, "mean coordination number": {"bar": "missed, with an error in a change of 13% (15% among films), against a bar of 10% and 69% for predicting no change", "least_change_taken_as_resolved": "17%"}}}, "atoms_in_the_cell": {"Al": 10, "Hf": 19, "O": 65, "Si": 6}, "density_g_per_cm3": 6.621, "youngs_modulus_gpa": 122.872, "mean_coordination": 5.314, "mean_bond_length_angstrom": 1.968, "formation_energy_ev_per_atom": -3.445, "static_dielectric_constant": 12.687, "refractive_index": 1.877, "tauc_gap_ev": 5.624, "bulk_modulus_gpa": 105.598, "shear_modulus_gpa": 47.039, "electronic_dielectric_constant": 3.444, "hse06_gap_between_levels_at_gamma_ev": 5.446, "failures": [], "structure_from_the_learned_potential": {"cubic_cell_side_angstrom": 10.694, "positions_angstrom": {"Al": [[1.412, 10.533, 9.68], [2.6, 0.826, 7.622], [4.99, 0.214, 2.84], [10.64, 7.899, 10.549], [2.706, 1.88, 4.607], [8.36, 7.236, 2.88], [8.707, 8.091, 7.721], [9.751, 5.359, 8.746], [4.248, 9.868, 5.176], [4.448, 3.358, 2.635]], "Hf": [[3.723, 1.325, 0.391], [3.507, 8.547, 0.358], [3.416, 7.786, 3.254], [7.721, 2.436, 3.297], [6.562, 5.45, 7.915], [7.524, 10.115, 4.812], [10.125, 4.908, 4.061], [7.175, 2.962, 10.418], [2.101, 8.453, 6.974], [7.215, 8.343, 10.225], [6.127, 6.034, 1.248], [9.052, 0.486, 0.548], [2.679, 5.111, 0.739], [2.102, 3.754, 7.892], [9.627, 4.588, 0.877], [10.081, 2.128, 8.834], [0.902, 2.271, 1.76], [5.287, 9.672, 7.989], [10.548, 1.761, 5.378]], "O": [[0.322, 7.75, 6.363], [9.377, 6.864, 4.523], [10.368, 0.226, 9.746], [3.918, 0.718, 4.271], [8.63, 6.277, 7.73], [9.282, 8.339, 9.4], [3.824, 2.399, 7.703], [5.94, 0.857, 7.993], [9.768, 1.334, 7.102], [5.207, 2.369, 10.012], [2.7, 4.355, 9.617], [2.013, 9.248, 2.494], [8.144, 4.189, 4.477], [0.12, 4.08, 8.212], [4.611, 5.521, 7.952], [2.444, 6.933, 1.602], [1.885, 1.665, 6.139], [7.697, 7.327, 1.201], [2.907, 8.573, 5.14], [10.288, 8.445, 1.508], [8.869, 8.962, 6.141], [9.462, 5.883, 2.341], [7.597, 9.948, 0.507], [4.207, 10.314, 1.291], [6.832, 6.185, 3.311], [1.364, 5.349, 3.989], [2.876, 2.947, 1.488], [1.523, 8.781, 10.258], [4.831, 9.235, 3.592], [7.027, 8.488, 8.122], [6.431, 3.467, 8.226], [10.459, 0.242, 2.066], [1.221, 1.734, 3.691], [1.762, 0.879, 0.514], [6.482, 6.228, 9.894], [3.971, 8.037, 7.869], [10.517, 3.636, 5.537], [10.139, 2.538, 0.321], [8.776, 1.156, 4.527], [4.552, 4.76, 1.538], [7.447, 4.362, 1.196], [4.837, 7.587, 1.638], [3.671, 10.339, 6.799], [5.945, 3.696, 3.693], [5.271, 8.948, 9.948], [7.972, 8.832, 3.519], [8.661, 4.205, 9.6], [2.621, 4.621, 6.206], [3.33, 3.472, 4.061], [10.407, 6.115, 10.24], [0.894, 4.38, 1.345], [9.743, 3.243, 2.765], [5.918, 9.643, 5.94], [7.744, 1.851, 1.389], [6.397, 5.468, 5.914], [10.657, 9.219, 4.108], [6.548, 0.712, 3.619], [3.34, 0.121, 9.363], [3.84, 6.05, 4.18], [2.033, 6.584, 7.966], [8.208, 1.544, 9.57], [5.01, 1.837, 1.989], [3.609, 6.687, 10.126], [1.461, 1.893, 8.664], [1.405, 10.085, 7.87]], "Si": [[5.292, 2.263, 8.343], [2.771, 4.948, 4.667], [3.552, 6.572, 8.514], [10.019, 8.193, 5.198], [6.721, 4.989, 4.425], [0.407, 9.455, 2.512]]}}, "structure_relaxed_by_dft": {"cubic_cell_side_angstrom": 10.689, "positions_angstrom": {"Al": [[1.41, 10.534, 9.671], [2.608, 0.824, 7.623], [4.987, 0.213, 2.829], [10.636, 7.904, 10.535], [2.703, 1.877, 4.609], [8.357, 7.231, 2.878], [8.699, 8.092, 7.708], [9.749, 5.356, 8.744], [4.249, 9.851, 5.166], [4.445, 3.359, 2.635]], "Hf": [[3.718, 1.33, 0.389], [3.52, 8.543, 0.35], [3.418, 7.771, 3.249], [7.727, 2.454, 3.281], [6.565, 5.464, 7.922], [7.509, 10.122, 4.791], [10.127, 4.92, 4.065], [7.164, 2.955, 10.423], [2.1, 8.457, 6.97], [7.216, 8.327, 10.216], [6.123, 6.027, 1.259], [9.042, 0.467, 0.548], [2.674, 5.106, 0.733], [2.089, 3.731, 7.879], [9.619, 4.586, 0.877], [10.073, 2.114, 8.842], [0.895, 2.269, 1.763], [5.277, 9.658, 7.983], [10.541, 1.759, 5.375]], "O": [[0.312, 7.768, 6.366], [9.377, 6.869, 4.521], [10.362, 0.215, 9.747], [3.906, 0.708, 4.261], [8.634, 6.279, 7.729], [9.27, 8.342, 9.392], [3.823, 2.392, 7.693], [5.944, 0.851, 7.983], [9.767, 1.331, 7.101], [5.205, 2.352, 9.999], [2.706, 4.341, 9.596], [2.016, 9.237, 2.503], [8.148, 4.2, 4.465], [0.108, 4.058, 8.229], [4.617, 5.531, 7.946], [2.444, 6.915, 1.612], [1.883, 1.674, 6.148], [7.698, 7.319, 1.199], [2.918, 8.549, 5.138], [10.281, 8.468, 1.493], [8.848, 8.974, 6.132], [9.465, 5.886, 2.338], [7.569, 9.94, 0.506], [4.197, 10.31, 1.286], [6.832, 6.188, 3.309], [1.377, 5.374, 4.003], [2.874, 2.946, 1.49], [1.529, 8.776, 10.249], [4.842, 9.23, 3.584], [7.009, 8.452, 8.108], [6.426, 3.476, 8.228], [10.459, 0.26, 2.07], [1.218, 1.731, 3.696], [1.759, 0.878, 0.509], [6.475, 6.215, 9.905], [3.947, 8.039, 7.885], [10.522, 3.64, 5.537], [10.125, 2.529, 0.32], [8.768, 1.166, 4.517], [4.545, 4.761, 1.544], [7.437, 4.342, 1.228], [4.833, 7.585, 1.632], [3.659, 10.322, 6.788], [5.936, 3.698, 3.698], [5.272, 8.932, 9.939], [7.998, 8.835, 3.508], [8.642, 4.218, 9.607], [2.639, 4.611, 6.209], [3.319, 3.465, 4.052], [10.401, 6.121, 10.237], [0.89, 4.37, 1.337], [9.748, 3.252, 2.761], [5.911, 9.637, 5.936], [7.754, 1.843, 1.386], [6.406, 5.47, 5.92], [10.654, 9.237, 4.11], [6.538, 0.728, 3.608], [3.353, 0.126, 9.35], [3.872, 6.034, 4.177], [2.014, 6.572, 7.954], [8.202, 1.539, 9.574], [5.012, 1.843, 1.973], [3.591, 6.669, 10.124], [1.462, 1.873, 8.671], [1.406, 10.085, 7.868]], "Si": [[5.297, 2.263, 8.329], [2.788, 4.945, 4.67], [3.534, 6.557, 8.512], [10.003, 8.211, 5.194], [6.715, 4.992, 4.428], [0.41, 9.466, 2.511]]}}, "run_times": ["melt and quench on the learned potential PET-MAD-S 1.6 (with VASP's single points, to correct its pressure), 6 runs (98 to 103 atoms): 6,180 to 8,304 s each on 4 vCPUs (AMD EPYC, Intel Xeon).", "r²SCAN+rVV10 relaxation in VASP, 6 runs (98 to 103 atoms): 205 to 1,053 s each on 16 vCPUs (AMD EPYC, Intel Xeon).", "r²SCAN response to a field in VASP, 4 runs (98 to 103 atoms): 670 to 2,163 s each on 16 vCPUs (AMD EPYC, Intel Xeon).", "r²SCAN+rVV10 force constants in VASP, 4 runs (98 to 103 atoms): 436 to 2,237 s each on 16 vCPUs (AMD EPYC).", "r²SCAN+rVV10 elastic constants in VASP, 6 runs (98 to 103 atoms): 755 to 1,160 s each on 16 vCPUs (AMD EPYC, Intel Xeon).", "HSE06 levels in VASP, 4 runs (98 to 103 atoms): 125 to 277 s each on 16 vCPUs (AMD EPYC, Intel Xeon).", "r²SCAN optical spectrum in VASP, 4 runs (98 to 103 atoms): 457 to 801 s each on 16 vCPUs (AMD EPYC, Intel Xeon)."]}